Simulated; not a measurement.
{"material": "amorphous Sn₅₃In₄₇ oxide", "nominal_atomic_percent": {"In": 17.0, "O": 63.83, "Sn": 19.17}, "how_its_cells_were_made": "The learned potential PET-MAD-S 1.6 cooled 6 melts of about 100 atoms (starting temperature 3300 to 3800 K) at 73 to 230 K/ps, with its pressure corrected to DFT's, to 45% of their starting temperature, and then to 300 K in a few ps. VASP, in r²SCAN+rVV10 without spin, then relaxed each glass's atoms and volume at 0 K. Springs kept the hot anions from pairing. So fast a quench leaves more disorder than a real glass has, and the composition may really crystallise or unmix.", "cell": "Number 2 of 6. One cell's values scatter about the glass's.", "atoms_in_the_cell": {"In": 18, "O": 65, "Sn": 19}, "structure": {"method": "A learned potential's quench, last relaxed in r²SCAN+rVV10 by our DFT code.", "cubic_cell_side_angstrom": 10.989, "positions_angstrom": {"In": [[1.54, 8.33, 5.04], [1.36, 0.51, 6.69], [3.32, 3.26, 6.62], [3.25, 4.11, 0.65], [1.54, 5.31, 3.5], [10.53, 3.4, 6.37], [6.8, 8.09, 6.85], [5.67, 1.85, 2.93], [10.38, 8.51, 1.42], [1.16, 1.57, 0.84], [3.39, 9.04, 7.89], [10.02, 6.42, 5.54], [7.98, 7.61, 10.38], [10.07, 10.47, 9.36], [6.86, 4.73, 5.39], [7.38, 9.83, 1.71], [4.45, 7.32, 2.73], [7.44, 7.25, 3.46]], "O": [[2.52, 7.34, 6.76], [4.3, 2.21, 8.15], [4.83, 10.19, 8.87], [6.02, 5.94, 2.45], [3.28, 9.21, 3.66], [2.74, 5.93, 1.84], [0.39, 6.85, 0.54], [0.38, 7.05, 3.94], [4.94, 3.97, 10.25], [4.97, 9.1, 6.24], [1.98, 3.07, 2.09], [3.02, 0.41, 0.42], [7.15, 0.95, 1.76], [3.34, 5.95, 10.4], [1.38, 9.07, 1.24], [7.92, 7.01, 8.34], [5.99, 0.35, 4.64], [3.25, 6.64, 4.35], [0.51, 1.58, 4.9], [2.0, 7.91, 9.3], [7.45, 3.32, 10.46], [9.77, 8.78, 10.37], [8.64, 5.03, 6.51], [8.42, 7.75, 1.61], [8.42, 8.07, 5.33], [6.87, 9.36, 10.7], [6.1, 8.8, 3.0], [5.01, 7.18, 7.9], [6.09, 6.74, 5.31], [0.18, 5.42, 7.16], [7.86, 9.75, 7.73], [8.94, 2.68, 5.15], [7.01, 1.46, 7.64], [10.84, 4.48, 4.67], [7.98, 3.7, 1.89], [10.36, 3.04, 0.11], [8.45, 0.65, 10.14], [2.5, 3.78, 4.69], [10.42, 10.95, 7.38], [4.87, 4.51, 5.97], [10.83, 8.07, 6.68], [1.26, 2.59, 7.41], [4.99, 3.43, 1.76], [0.86, 4.84, 9.74], [2.34, 2.63, 10.26], [8.71, 0.03, 5.01], [5.65, 1.19, 10.19], [6.31, 6.21, 10.63], [2.49, 9.89, 6.04], [9.69, 3.32, 8.35], [10.69, 4.84, 2.23], [8.98, 5.64, 10.34], [0.01, 9.83, 4.69], [9.47, 10.26, 2.16], [9.82, 1.98, 2.47], [1.27, 0.45, 2.64], [2.31, 10.86, 8.48], [3.22, 1.32, 5.56], [6.47, 2.86, 4.57], [3.89, 8.51, 1.05], [0.32, 0.95, 10.03], [3.84, 0.76, 3.08], [3.25, 5.08, 7.87], [8.39, 5.49, 4.03], [6.53, 4.54, 8.16]], "Sn": [[8.51, 5.07, 8.47], [4.23, 10.48, 5.0], [3.66, 0.85, 9.55], [4.2, 6.38, 6.08], [8.52, 2.05, 0.68], [2.92, 10.14, 1.93], [10.3, 0.38, 3.64], [6.41, 4.63, 0.94], [2.24, 2.0, 3.83], [1.58, 6.21, 8.27], [4.93, 5.69, 9.2], [9.38, 3.82, 3.4], [6.09, 2.75, 9.01], [9.57, 9.55, 6.18], [2.31, 7.43, 0.32], [6.77, 10.71, 9.22], [10.58, 5.08, 0.32], [7.4, 1.41, 5.65], [0.48, 2.85, 9.27]]}}, "density": {"method": "The volume that VASP's r²SCAN+rVV10 gave after the learned potential's quench.", "known_error": "It was 4% from the measured density (root mean square) in 45 oxide glasses and dense films.", "g_per_cm3": 6.71}, "thermal_conductivity": {"method": "Calculated by the harmonic theory of Allen and Feldman, in r²SCAN+rVV10 without spin, by our plane-wave PAW DFT code. That relaxed the cell's atoms again at its volume, to 0.003 eV/Å, and found its force constants by perturbation theory, at 500 eV and Γ. They were interpolated to 4×4×4 wavevectors, with the long-ranged forces of the Born charges. A mode's diffusivity sums its couplings to the others by the heat flux, and we gave that sum's delta function a Gaussian's standard deviation of 1 meV, which is four spacings of the lower half of the modes. The modes have Bose–Einstein statistics, and the structure is frozen at every temperature. Anharmonicity, the long free paths of sound waves, any electrons' heat and a film's interfaces are left out.", "known_error": "It usually reads low, and it failed its check on films. For about 55 bulk oxide glasses at room temperature, it gave a median 0.8 of the measured value, and 0.65 to 1.1 for eight in ten. About a quarter of those were measured as diffusivities, which we multiplied by our own heat capacities. For 19 oxide and nitride films the median was 0.8 too, but that range was 0.5 to 1.6, and it predicted the changes between one laboratory's films no better than assuming none. In–Zn and In–Ga–Zn oxides read 0.45 to 0.75, and no oxide of Hf or Zr could be checked. Other temperatures are nearly unchecked, and the cold values can be much lower still, as Si₃N₄'s was at 100 K.", "cautions": ["Some of these results are doubtful; see the notes after them."], "at_300_k_w_per_m_k": 0.835, "along_x_y_and_z_at_300_k_w_per_m_k": [0.75, 0.894, 0.861], "by_temperature_w_per_m_k": {"100 K": 0.457, "150 K": 0.606, "200 K": 0.711, "250 K": 0.784, "300 K": 0.835, "400 K": 0.897, "500 K": 0.93, "600 K": 0.95}, "notes_on_the_results": {"cautions": ["In this cell, the Bragg reflections are near or over our limit for a glass, so there may be some crystalline order."]}}, "dielectric_response": {"method": "Perturbation theory in r²SCAN+rVV10 by our DFT code, on a shifted 2×2×2 mesh, with the ions' part from the harmonic modes at Γ. One soft mode can dominate that part in a cell.", "known_error": "These weren't themselves checked against measurements. In 356 oxide cells both constants were a median 2% above those of a method in VASP, whose static constant erred by about 25% against measured oxides. That one was 1.6 to 1.8 times too high for five of nine films with much La or Zr, and only 0.4 to 0.6 of the four highest measured constants, those of Nb₂O₅, SrTa₂O₆, LaLuO₃ and a bismuth borate.", "electronic_dielectric_constant": 4.37, "static_dielectric_constant": 14.9, "mean_born_charges_e": {"In": 3.35, "O": -2.11, "Sn": 4.05}}, "notes_on_the_results": {"remarks": ["1 of the 6 melts showed Bragg peaks at first, and ended amorphous only when cooled again, faster."]}, "run_times": ["r²SCAN+rVV10 relaxation, perturbation theory with a field and Allen–Feldman sums in our DFT code (102 atoms): 683 s on 16 vCPUs (AMD EPYC)."]}